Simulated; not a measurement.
{"formula": "Ta2WO6", "space_group": "P4_2/mnm", "property": "relaxed structure and formation energy", "method": {"name": "r²SCAN+U (U = 3 eV on W)", "program": "dft", "known_error": "On oxides and halides with a U in our tests, it missed measured formation enthalpies by 0.03 eV per atom and volumes by 1% on average. Its competing phases and elements may have used any of our builds. Put on one zero, their energies agreed within 0.13 meV per atom in nine of ten, but about one magnetic run in fifty ended in another state."}, "notes": ["A learned potential took the relaxation's first steps, and DFT finished it. No distortion of lower symmetry was looked for, except any that an order of spins or orbitals brings, so the crystal may be unstable against one.", "The values with spin–orbit coupling rest on a further run, with no atom moved and the spins started along c. All the others leave it out.", "The hull is built from a list of measured and predicted phases of these elements, in the same method. Most of those were relaxed by a learned potential and then loosely by DFT, which in a few left the potential's cell as it was.", "The energies of the metals with a U, and of O₂, F₂ and Cl₂, each have a shift that is fitted to measured formation enthalpies.", "A label such as O1 counts that element's sites, in the structure's order.", "The formation energy is relative to bcc Ta, W's fitted energy and O₂'s fitted energy.", "Our list of phases has no other structure of this formula, so none was compared.", "The formation energy isn't corrected for spin–orbit coupling.", "The gap in r²SCAN+U may be too narrow, but a U on Mo or W can also open a gap in a crystal that is really a metal.", "The magnetic orders were compared without spin–orbit coupling, which is strong on W, and can change which is lowest.", "r²SCAN+U can choose the wrong magnetic order, or give one to a crystal that really has none."], "caution": "Some of these results are doubtful; see the notes after them.", "values": {"formation_energy_eV_per_atom": -2.671, "energy_above_hull_meV_per_atom": 150, "band_gap_eV": 0.86, "gap_is_direct": false, "least_direct_gap_eV": 0.97, "density_g_per_cm3": 9.98, "volume_Å3_per_atom": 11.86, "magnetic_order": "antiferromagnetic", "kind_of_order_is_decided_in_this_method": true, "net_moment_μB_per_formula_unit": 0.0, "band_gap_with_spin_orbit_eV": 0.85, "dimensions_of_bonding": 3, "is_polar": false, "nearest_neighbours_Å": {"Ta–O": 1.98, "W–O": 2.14}, "neighbours": {"Ta": "6 O (2 at 1.98, 2 at 1.99 and 2 at 2.04 Å) [TaO₆ octahedron, angles 80 to 99°]", "W": "6 O (4 at 2.14 and 2 at 2.18 Å) [WO₆ octahedron]", "O1": "2 Ta at 2.04 Å and 1 W at 2.18 Å", "O2": "2 Ta at 1.98 and 1.99 Å and 1 W at 2.14 Å"}, "shortest_distances_of_other_pairs_Å": {"Ta–W": 2.82, "Ta–Ta": 3.11}, "lowest_mixture_of_other_formulas": [{"formula": "Ta12WO33", "space_group": "C2", "share_of_atoms": 0.852, "formation_energy_eV_per_atom": -3.116, "structure_is_by_analogy": true}, {"formula": "WO2", "space_group": "P4_2/mnm", "share_of_atoms": 0.083, "formation_energy_eV_per_atom": -1.988, "structure_is_from": "the Materials Project"}, {"formula": "W", "share_of_atoms": 0.065}], "energy_above_that_mixture_meV_per_atom": 150}, "structure": {"cell": {"a": 4.942, "c": 8.745}, "sites": [["Ta", "4e", 0, 0, 0.3221], ["W", "2a", 0, 0, 0], ["O", "4f", 0.3119, 0.3119, 0], ["O", "8j", 0.2835, 0.2835, 0.3264]], "relaxed_in": "r²SCAN+U (U = 3 eV on W)", "before_relaxation": {"source": "a guess, made by putting other elements into a known structure and scaling its cell", "space_group": "P4_2/mnm", "cell": {"a": 4.819, "c": 9.266}, "sites": [["Ta", "4e", 0, 0, 0.3347], ["W", "2a", 0, 0, 0], ["O", "4f", 0.2943, 0.2943, 0], ["O", "8j", 0.3018, 0.3018, 0.3385]]}}, "notes_on_the_results": {"notes": ["Through its 6 O, Ta shares edges with 1 Ta and 1 W, and corners with 4 Ta (Ta–O–Ta 138°) and 4 W. Through its 6 O, W shares edges with 2 Ta, and corners with 8 Ta.", "Without a learned potential's first steps, DFT ends in a similar structure, which isn't clearly lower.", "The lowest calculated mixture of competing phases rests on the fitted energy of W, with which that metal's compounds are usually off by 0.1 eV for each of its atoms, and seldom by over 0.3. Alloys and other metal-rich compounds of W are left out in r²SCAN+U, and one of them might lower the mixture.", "Occupations of the d shells' natural orbitals, out of 1 for each spin, with U = 3 eV on W: W, majority 0.95, 0.92, 0.79, 0.25 × 2 and minority 0.62, 0.23, 0.22, 0.09 × 2.", "The electrons with a U may settle in several states, and this is the lowest that a search found in this cell.", "The band gap is indirect, from a point near k = (0.25, 0.25, 0.5) to a point near k = (0.19, 0.19, 0). The least direct gap lies at a point near k = (0.23, 0.23, 0). Here k is in the reciprocal axes of the conventional cell."]}, "run_times": {"relaxation_and_ground_state": ["The learned potential PET-MAD, first guess at the structure, which DFT may not use (18 atoms): 14 s on 4 vCPUs (AMD EPYC).", "r²SCAN+U single point, 23 runs: from 8 s (18 atoms, 36 k-points, light settings) to 37 s (36 atoms, 16 k-points, spin-polarised, light settings) on 4 vCPUs (AMD EPYC), summing to 6.6 min.", "r²SCAN+U single point, 8 runs (spin-polarised): from 7 s (36 atoms, 50 k-points, light settings) to 21 s (36 atoms, 64 k-points, light settings) on 16 vCPUs (AMD EPYC), summing to 1.9 min.", "r²SCAN+U search for the lowest filling of the orbitals, 4 runs (18 atoms, 18 k-points, spin-polarised, light settings): 11 s to 2.6 min each on 4 vCPUs (AMD EPYC), summing to 3.7 min.", "r²SCAN+U relaxation, 8 runs (18 atoms): from 7 s (96 k-points, 2 steps) to 16 s (75 k-points, spin-polarised, 5 steps) on 16 vCPUs (AMD EPYC), summing to 1.7 min.", "r²SCAN+U single point with band energies, 4 runs (18 atoms, spin-polarised): from 10 s (75 k-points, bands at 21 k-points) to 26 s (192 k-points, bands at 105 k-points) on 16 vCPUs (AMD EPYC), summing to 69 s.", "r²SCAN+U+SOC single point with band energies (18 atoms, 75 k-points, bands at 21 k-points): 21 s on 16 vCPUs (AMD EPYC).", "Together these used 2.1 vCPU-hours."]}}